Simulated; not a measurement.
{"formula": "WFe4Al", "space_group": "F-43m", "property": "optical response and colour of a metal", "method": {"name": "r²SCAN", "program": "dft", "known_error": "In our tests on 21 metals, its reflectance near 633 nm missed the measured one by 4 percentage points in the median, but by 19 to 28 in copper, TiN and AuAl₂, and in an earlier test by 38 in VN."}, "notes": ["The spectrum is that of independent particles, without local fields or spin–orbit coupling. The free electrons' damping isn't calculated, but taken as 0.1 eV. The transitions between bands are smeared by 0.1 eV, and their lifetimes, which would smooth peaks and dips, are left out.", "A reflectance is a flat surface's at normal incidence, and the colour is that of its mirror reflection in daylight. They and ε are means over polarisations. The film is free-standing and has that mean ε, and the sunlight is AM1.5G. The sphere is far smaller than the wavelength, and a value for a range is a mean over photon energy. The dip is the lowest clear local minimum from 390 to 750 nm, and its place is only rough.", "These are the figures of the magnetic order that is given, and can change much with that order. The plasma energy and colour can be far off if the moments are false.", "The lowest plasmon is taken as the first energy at which ε₁ rises through zero with an ε₂ under 2, or under 5 if that zero is sharp. The strongest peak of energy loss can lie far higher. Over 8 eV ε₁ often grazes zero, so the plasmon can be many eV wide, and another zero could have counted. Its energy hasn't been tested against measurement.", "The remaining notes are on the crystal's structure and ground state.", "r²SCAN puts the magnetic metals Cr, Fe and Co too low in energy beside many of their compounds, so one that has been made can seem unstable, most of all where that element is among its competing phases.", "r²SCAN can give a metal moments that are too large, or that the real one lacks, and can choose the wrong order."], "values": {"unscreened_plasma_energy_of_free_electrons_eV": 3.09, "lowest_plasmon_eV": 20.14, "interband_onset_eV": null, "reflectance_percent": {"450 nm": 61, "550 nm": 58, "633 nm": 58, "650 nm": 59}, "permittivity_at_633_nm": {"ε1": 0.68, "ε2": 27}, "dip_in_reflectance": {"wavelength_nm": 600, "reflectance_percent": 55}, "interband_ε2": {"0.5 eV": 68, "0.75 eV": 74, "1 eV": 44, "1.25 eV": 36, "1.5 eV": 35, "2 eV": 26, "3 eV": 20, "5 eV": 11}, "colour_CIELAB": {"L*": 81, "a*": 0, "b*": -2, "C*": 2}, "sunlight_absorbed_by_an_opaque_piece_percent": 39, "daylight_through_a_10_nm_film_percent": 15, "absorption_of_a_small_sphere_in_water_um2_per_um3": {"400 to 700 nm": 10, "700 to 1350 nm": 3.6}, "mean_interband_ε2_from_800_to_2500_nm": 53}, "structure": {"cell": {"a": 6.718}, "sites": [["W", "4a", 0, 0, 0], ["Fe", "16e", 0.6249, 0.6249, 0.6249], ["Al", "4c", 0.25, 0.25, 0.25]], "relaxed_in": "r²SCAN", "starting_structure": "a calculated one from the Alexandria database"}, "ground_state": {"method": "r²SCAN", "program": "dft", "energy_above_hull_meV_per_atom": 171, "magnetic_order": "ferrimagnetic"}, "notes_on_the_results": {"notes": ["The mean ε₁ first rises through zero at 0.32 eV, but with an ε₂ of 53 that is too damped to count as a plasmon. The lowest zero that is sharp, or has little loss, is the plasmon at 20.14 eV.", "Up to 8 eV, the mean ε₂ of the transitions between bands has a local peak of 87 at 0.6 eV. It is already over 1 at 0.3 eV, the lowest energy that is looked at, so no onset is given. A clear window, in which it stays under 1 just above the plasmon, is looked for only where the plasmon lies under 5 eV.", "The absorption of a small sphere of it in water has no strong, clear peak between 0.5 and 5 eV, but rises to 46 μm² per μm³ by 5 eV. The sphere's plasmon needs ε₁ near −3.5 and a small ε₂."]}, "run_times": {"this_property": ["r²SCAN single point with independent-particle optics (6 atoms, 11×11×11 k-mesh, 96 bands, k·p interpolation between the k-points, spin-polarised): 2.2 min on 4 vCPUs (Intel Xeon)."]}}